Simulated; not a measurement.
{"formula": "NiFeNbO4F2", "space_group": "Pm", "property": "band gap", "method": {"name": "HSE06, without phonons or spin–orbit coupling", "program": "dft", "known_error": "In our tests on 44 magnetic insulators of 3d metals, HSE06 missed the measured gap, mostly an edge of absorption, by 0.7 eV on average, and was usually too wide."}, "notes": ["Whether the gap is direct is judged in the zone of the magnetic cell, which is twice as large as the crystal's primitive cell and folds its bands.", "Excitations within a partly filled d shell can absorb light far below this gap.", "The remaining notes are on the crystal's structure and ground state.", "r²SCAN+U can choose the wrong magnetic order, or give one to a crystal that really has none."], "values": {"band_gap_eV": 3.27, "gap_type": "indirect", "least_direct_gap_eV": 3.35, "sizes_of_the_largest_moments_within_atomic_spheres_μB": {"Fe": 3.97, "Ni": 1.76}}, "structure": {"cell": {"a": 4.686, "b": 3.07, "c": 14.023, "beta": 90.35}, "sites": [["Ni", "1a", 0, 0, 0], ["Ni", "1b", 0.4931, 0.5, 0.8321], ["Fe", "1a", 0.9708, 0, 0.6538], ["Fe", "1a", 0.9786, 0, 0.3204], ["Nb", "1b", 0.4832, 0.5, 0.1567], ["Nb", "1b", 0.4764, 0.5, 0.4912], ["O", "1a", 0.3005, 0, 0.2295], ["O", "1a", 0.2993, 0, 0.5651], ["O", "1a", 0.69, 0, 0.1017], ["O", "1a", 0.6852, 0, 0.4361], ["O", "1b", 0.1903, 0.5, 0.3996], ["O", "1b", 0.2021, 0.5, 0.0633], ["O", "1b", 0.7922, 0.5, 0.2669], ["O", "1b", 0.7918, 0.5, 0.6], ["F", "1a", 0.2948, 0, 0.8932], ["F", "1a", 0.6967, 0, 0.7649], ["F", "1b", 0.1833, 0.5, 0.7299], ["F", "1b", 0.7973, 0.5, 0.9303]], "relaxed_in": "r²SCAN+U (U = 2.4 eV on Ni and 2.5 eV on Fe)", "starting_structure": "a calculated one from the Materials Project"}, "ground_state": {"method": "r²SCAN+U", "program": "dft", "energy_above_hull_meV_per_atom": 33, "band_gap_eV": 2.33, "magnetic_order": "antiferromagnetic"}, "run_times": {"this_property": ["HSE06 single point with band energies (36 atoms, 24 k-points, bands at 6 k-points, spin-polarised): 2.8 min on 32 vCPUs (AMD EPYC)."]}}